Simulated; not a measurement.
{"formula": "Cs2LiVCl6", "space_group": "P-3m1", "property": "effective masses", "method": {"name": "r²SCAN+U+rVV10 without spin–orbit coupling or phonons, as the bare bands' conductivity masses, averaged over each edge's carriers at 300 K", "program": "The DFT code and BoltzTraP2 26.3.1"}, "notes": ["A carrier's mass is the harmonic mean over directions.", "The distance to the next band is the least at one k-point, among the states within 0.1 eV of the edge.", "The masses are averaged over magnetic domains.", "The moments are held in their order, which a real crystal may have lost at 300 K. Another order, even of nearly the same energy, can halve or double a heavy mass.", "Values are capped at 50 mₑ. A heavier mass is only rough, and the interpolation's noise can make it far too light.", "These masses can depend strongly on the U, and with the same U two codes differed by a quarter in one of our tests. Real carriers in such a crystal may hop as small polarons, which are left out.", "The remaining notes are on the crystal's structure and ground state.", "In our tests on five chlorides and bromides, the gap in r²SCAN with a U was up to 1.5 eV too narrow.", "r²SCAN+U+rVV10 can choose the wrong magnetic order, or give one to a crystal that really has none."], "caution": "Some of these results are doubtful; see the notes after them.", "values": {"electron_mass_mₑ": "over 50", "electron_masses_by_direction_mₑ": {"in the ab plane": "over 50", "along c": "over 50"}, "electron_density_of_states_mass_mₑ": 23, "effective_density_of_conduction_states_at_300_K_per_cm3": 2.8e+21, "distance_to_the_next_conduction_band_of_its_spin_eV": 1.18, "hole_mass_mₑ": "over 50", "hole_masses_by_direction_mₑ": {"in the ab plane": 46, "along c": "over 50"}, "hole_density_of_states_mass_mₑ": 19, "effective_density_of_valence_states_at_300_K_per_cm3": 2.1e+21, "distance_to_the_next_valence_band_of_its_spin_eV": 0.02}, "structure": {"cell": {"a": 7.132, "c": 5.997}, "sites": [["Cs", "2d", "1/3", "2/3", 0.2432], ["Li", "1a", 0, 0, 0], ["V", "1b", 0, 0, 0.5], ["Cl", "6i", 0.157, 0.843, 0.7346]], "relaxed_in": "r²SCAN+U+rVV10 (U = 1 eV on V)", "starting_structure": "a calculated one, made by putting other elements into a structure from the Materials Project or the Crystallography Open Database and relaxing it with the learned potential PET-OMat"}, "ground_state": {"method": "r²SCAN+U+rVV10", "program": "dft", "energy_above_hull_meV_per_atom": 0, "magnetic_order": "antiferromagnetic"}, "notes_on_the_results": {"notes": ["Electrons: 980 mₑ in the ab plane and 1200 along c, with a harmonic mean of 1000. Their density-of-states mass, with all bands and valleys, is 22.9 mₑ. At the edge's own wavevector, the next band of its spin lies 1.18 eV higher. Among the states within 0.1 eV of the edge, that vertical distance is no smaller.", "Holes: 46.5 mₑ in the ab plane and 71 along c, with a harmonic mean of 53. Their density-of-states mass, with all bands and valleys, is 18.9 mₑ. At the edge's own wavevector, the next band of its spin lies 0.05 eV lower. Among the states within 0.1 eV of the edge, that vertical distance falls to about 0.02 eV.", "The gap of these bands, 1.68 eV, is well under HSE06's, 3.14, but HSE06 can overstate the gaps of such compounds, so either may be the nearer.", "The magnetic cell is twice as large as the crystal's primitive cell. That folds the bands, so the next band can be the same one, brought from another wavevector."], "on_the_method": {"known_error": "We have no test on magnets or on bands as narrow as its electrons' and holes', whose masses depend strongly on the functional and the U, and whose real carriers often hop as small polarons."}}, "run_times": {"this_property": ["r²SCAN+U+rVV10 single point with band energies, 4 runs (20 atoms, 90 k-points, spin-polarised): from 40 s (bands at 62 k-points) to 98 s (bands at 320 k-points) on 16 vCPUs (AMD EPYC), summing to 4.4 min.", "BoltzTraP2, band interpolation and Boltzmann transport (20 atoms, 6 bands, 62 irreducible k-points): 3 s on 4 vCPUs (Intel Xeon).", "Together these used 71 vCPU-minutes."]}}